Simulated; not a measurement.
{"formula": "Li2Sr6Cr2ON8", "space_group": "P-1", "property": "band gap under pressure", "method": {"name": "r²SCAN, from cells of slightly less and more volume with the shape and atoms relaxed, at 0 K", "program": "dft", "known_error": "In our tests of r²SCAN on nine mostly stiff crystals without moments, the gap's dE/d ln V was on average 1.0 eV from the measured one and its dE/dP 7 meV per GPa, though a soft crystal's error per GPa can be many times that."}, "notes": ["The remaining notes are on the crystal's structure and ground state.", "The gap in r²SCAN is typically 20 to 30% too narrow, by our tests."], "values": {"gap_slope_with_pressure_meV_per_GPa": 12.8, "gap_slope_with_log_volume_eV": -1.01, "least_direct_gap_slope_with_log_volume_eV": -1.05, "hydrostatic_bulk_modulus_GPa": 79.3}, "structure": {"cell": {"a": 6.146, "b": 6.823, "c": 7.523, "alpha": 82.3, "beta": 75.16, "gamma": 70.02}, "sites": [["Li", "2i", 0.2746, 0.9906, 0.0912], ["Sr", "2i", 0.2008, 0.6886, 0.4665], ["Sr", "2i", 0.206, 0.6357, 0.929], ["Sr", "2i", 0.299, 0.1197, 0.6986], ["Cr", "2i", 0.2878, 0.2875, 0.2505], ["O", "1a", 0, 0, 0], ["N", "2i", 0.0348, 0.5096, 0.2656], ["N", "2i", 0.214, 0.0696, 0.3562], ["N", "2i", 0.4217, 0.2444, 0.0208], ["N", "2i", 0.4859, 0.3191, 0.3647]], "relaxed_in": "r²SCAN", "starting_structure": "a measured one from the Crystallography Open Database"}, "ground_state": {"method": "r²SCAN", "program": "dft", "energy_above_hull_meV_per_atom": 0, "band_gap_eV": 2.01, "magnetic_order": "none"}, "notes_on_the_results": {"notes": ["With 2% less and more volume (steps of 0.02 in ln V), and the shape and atoms relaxed, the pressure changes by +1.66 and −1.51 GPa, which is a bulk modulus of 79.3 GPa. Each 1% of volume changes a by 0.33%, b by 0.15% and c by 0.53%, and the angles too.", "The r²SCAN gap changes by +21 meV when squeezed and by −20 meV when stretched, so dE/d ln V is −1.01 eV and dE/dP is 12.8 meV per GPa.", "The least direct gap changes by +21 meV when squeezed and by −21 meV when stretched, so its dE/d ln V is −1.05 eV and its dE/dP is 13.3 meV per GPa."]}, "run_times": {"this_property": ["r²SCAN relaxation in a fixed cell, 11 runs (19 atoms, 144 k-points): from 27 s (3 steps) to 62 s (6 steps) on 16 vCPUs (AMD EPYC), summing to 6.9 min.", "r²SCAN single point with band energies, 3 runs (19 atoms, 36 k-points): from 12 s (bands at 98 k-points) to 15 s (bands at 72 k-points) on 16 vCPUs (AMD EPYC), summing to 40 s.", "Together these used 2.0 vCPU-hours."]}}